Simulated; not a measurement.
{"formula": "Bi2CoPtO8", "space_group": "Cmmm", "property": "magnetic ground state among collinear orders", "method": {"name": "r²SCAN+U (U = 2.3 eV on Co)", "program": "dft", "known_error": "On oxides and halides with a U in our tests, it told rightly whether a magnet has a net moment or is an antiferromagnet in 158 of 184, missed measured ordered moments by 0.3 μB on average, and gave an order to 10 of 11 that really have none. Its competing phases and elements may have used any of our builds. Put on one zero, their energies agreed within 0.13 meV per atom in nine of ten, but about one magnetic run in fifty ended in another state."}, "notes": ["The moments are spins alone, and a site's is that within a sphere whose radius is about 0.4 of its atom's shortest bond.", "The values with spin–orbit coupling rest on a further run, with no atom moved and the spins started along c. All the others leave it out.", "The ground state's two gaps alone don't show whether spin–orbit coupling has inverted the bands."], "caution": "Some of these results are doubtful; see the notes after them.", "structure": {"cell": {"a": 6.598, "b": 6.66, "c": 6.672}, "sites": [["Bi", "4k", 0, 0, 0.247], ["Co", "2b", 0.5, 0, 0], ["Pt", "2c", 0.5, 0, 0.5], ["O", "4i", 0, 0.2026, 0], ["O", "4j", 0, 0.2022, 0.5], ["O", "8o", 0.3169, 0, 0.2579]], "relaxed_in": "r²SCAN+U (U = 2.3 eV on Co)", "starting_structure": "a calculated one from the Alexandria database"}, "values": {"magnetic_order": "antiferromagnetic", "kind_of_order_is_decided_in_this_method": true, "net_moment_μB_per_formula_unit": 0.0, "site_moments_μB": {"Co": [2.5, -2.5]}, "with_spin_orbit": {"sizes_of_spin_moments_μB": {"Co": 2.5}}, "without_it_on_the_same_k_points": {"sizes_of_spin_moments_μB": {"Co": 2.5}}, "list_of_orders": [{"order": "the ground state's order (spins opposed in half of the Co–Co pairs at 4.69 Å and half at 6.67 Å)", "energy_meV_per_magnetic_atom": -37}, {"order": "spins opposed in half of the Co–Co pairs at 4.69 Å and all at 6.67 Å", "energy_meV_per_magnetic_atom": -32}, {"order": "spins opposed in all of the Co–Co pairs at 4.69 Å and half at 6.67 Å", "energy_meV_per_magnetic_atom": -19.5}, {"order": "spins opposed in all of the Co–Co pairs at 4.69 Å and none at 6.67 Å", "energy_meV_per_magnetic_atom": -17.2}, {"order": "parallel spins", "energy_meV_per_magnetic_atom": 0}]}, "ground_state": {"method": "r²SCAN+U", "program": "dft", "energy_above_hull_meV_per_atom": 84}, "notes_on_the_results": {"notes": ["By their coarse meshes of k-points, the list's energies can be several meV off.", "The crystal's relaxation began in space group P2/m with 12 atoms in the primitive cell, and ended within 0.03 Å of the higher symmetry of space group Cmmm.", "Spins are opposed in half of the Co–Co pairs at 4.69 Å and in all at 6.60 Å. The spins form alternating (110) layers, 4.7 Å apart.", "This is the lowest state found from ten collinear starts. The list's distances and energies, per Co, are from rougher runs with fewer k-points, on the structure relaxed from parallel spins. With the two compared states relaxed and with the full k-points, this state lies 37 meV per Co below parallel spins. The list leaves out further states, from −0.9 up.", "The electrons with a U may settle in several states, and this is the lowest that a search found in this cell.", "The crystal comes out as a metal with its U, which suits insulators: a U favours moments, and an order of charges or orbitals that would open a gap can be missed."]}}